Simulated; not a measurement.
{"material": "amorphous Si₇₁B₂₁Y₈ oxynitride with 64% N", "family": "silicate glasses and oxynitrides", "design": {"base": "Si", "second": "B", "second_percent": 21, "third": "Y", "third_percent": 8, "fourth": null, "fourth_percent": 0, "nitrogen": 64}, "nominal_atomic_percent": {"B": 8.73, "N": 37.39, "O": 21.03, "Si": 29.52, "Y": 3.33}, "method": "One cell of this glass, which learned potentials quenched from the melt and DFT then relaxed. One cell's values scatter about the glass's. Springs kept the hot anions from pairing. So fast a quench leaves more disorder than a real glass has, and the composition may really crystallise or unmix. VASP then calculated the cells in r²SCAN+rVV10 at one k-point, without spin. A cell counts as relaxed if no force is over 0.15 eV/Å. A learned potential proposes how the ions follow a strain or a field, and directions in which it slides are pinned. That can leave one cell's modulus a fifth too high. The moduli are Voigt's averages, an upper bound. Neighbours are counted within 1.32 times the cation's usual distance to its three nearest anions, and their means are over the cations. The mean bond length averages each kind of bond's median. The formation energy is from the elements' crystals and molecules, whose runs had their own cutoff and k-meshes, with no correction. The electrons' responses are plain r²SCAN's. The spectrum is of independent electrons on a finer mesh, with the empty bands raised by HSE06's shift. Tauc's line is fitted where α is 30,000 to 200,000 per cm, and no gap is given where it ends well below the cells' lowest transitions. The index is at 633 nm, from ε∞ in a finite field, with that spectrum's dispersion.", "check_against_measurements": {"summary": "Against measurements on dense films and bulk glasses of oxides and oxynitrides, this method's mean error, and its root-mean-square error in a change, were: density 1% low and 5% (45 cases); Young's modulus 18% low and 21% (29 cases); index 1% high and 3% (34 cases); dielectric constant κ 3% low and 37% (76 cases); Tauc gap 13% low and 23% (31 cases, and 1 with no value). Over amorphous materials of all sorts, they were 1% high and 2% for 50 bond lengths, and 1% high and 13% for 53 coordination numbers. No formation energy or thermal conductivity was compared.", "properties": {"density": {"bar": "met", "least_change_taken_as_resolved": "12%"}, "Young's modulus": {"bar": "missed, with an error in a change of 21% (23% among films), against a bar of 11% and 64% for predicting no change", "least_change_taken_as_resolved": "26%"}, "refractive index": {"bar": "missed, with an error in a change of 4.1% among films, against a bar of 3.5% and 19% for predicting no change", "least_change_taken_as_resolved": "7%"}, "dielectric constant κ": {"bar": "missed, with an error in a change of 37% (45% among films), against a bar of 15% and 90% for predicting no change", "least_change_taken_as_resolved": "57%"}, "Tauc gap": {"bar": "missed, with an error in a change of 23%, against a bar of 9% and 39% for predicting no change", "least_change_taken_as_resolved": "26%"}, "mean bond length": {"bar": "missed, with an error in a change of 2.7% among films, against a bar of 2% and 22% for predicting no change", "least_change_taken_as_resolved": "4%"}, "mean coordination number": {"bar": "missed, with an error in a change of 13% (15% among films), against a bar of 10% and 69% for predicting no change", "least_change_taken_as_resolved": "17%"}}}, "caution": "Some of these results are doubtful; see the notes after them.", "atoms_in_the_cell": {"B": 9, "N": 38, "O": 21, "Si": 30, "Y": 3}, "density_g_per_cm3": 2.997, "youngs_modulus_gpa": 172.833, "mean_coordination": 3.881, "mean_bond_length_angstrom": 1.73, "formation_energy_ev_per_atom": -1.718, "static_dielectric_constant": 8.117, "refractive_index": 1.88, "tauc_gap_ev": 4.781, "bulk_modulus_gpa": 120.898, "shear_modulus_gpa": 68.49, "electronic_dielectric_constant": 3.449, "hse06_gap_between_levels_at_gamma_ev": 4.276, "failures": [], "structure_from_the_learned_potential": {"cubic_cell_side_angstrom": 10.488, "positions_angstrom": {"B": [[3.509, 10.209, 3.179], [2.845, 6.408, 2.193], [5.292, 3.286, 6.469], [1.48, 1.884, 10.118], [4.737, 8.834, 6.591], [2.924, 10.438, 0.582], [1.08, 1.438, 1.72], [0.359, 6.207, 2.064], [6.567, 10.121, 1.487]], "N": [[8.956, 9.887, 9.638], [4.17, 0.899, 3.605], [5.336, 2.322, 5.332], [6.662, 6.552, 9.675], [1.689, 3.247, 10.403], [4.584, 4.828, 9.666], [6.813, 3.512, 10.346], [0.387, 9.057, 0.559], [3.975, 7.246, 2.707], [3.849, 10.056, 10.009], [8.131, 2.575, 2.149], [8.294, 1.865, 8.597], [1.952, 5.705, 9.49], [0.048, 3.848, 8.216], [6.326, 5.816, 1.55], [2.842, 6.394, 5.087], [0.52, 9.001, 3.525], [6.076, 0.873, 0.987], [3.092, 3.455, 4.389], [1.965, 0.941, 0.627], [1.549, 2.523, 2.519], [1.56, 7.039, 2.045], [3.851, 7.429, 0.035], [10.252, 0.922, 1.534], [8.989, 0.765, 4.182], [10.378, 6.603, 5.077], [5.527, 3.303, 2.514], [5.646, 2.841, 7.844], [3.045, 5.116, 1.542], [3.021, 9.61, 1.824], [0.312, 4.863, 1.747], [1.27, 0.865, 4.893], [4.627, 8.19, 7.834], [8.366, 8.492, 4.559], [0.484, 1.275, 9.266], [4.768, 4.622, 6.436], [5.993, 8.775, 1.32], [3.193, 9.263, 4.21]], "O": [[7.442, 4.977, 3.92], [7.793, 10.24, 2.302], [4.327, 2.098, 9.897], [6.244, 0.174, 8.976], [2.833, 3.459, 8.122], [8.257, 7.312, 6.989], [1.639, 8.579, 5.99], [10.131, 7.252, 9.201], [9.943, 9.715, 6.199], [9.925, 1.785, 6.654], [6.384, 10.308, 4.519], [4.617, 10.205, 6.37], [2.08, 8.385, 8.802], [9.67, 6.788, 2.607], [5.055, 7.955, 5.477], [1.057, 6.417, 7.272], [7.676, 4.508, 7.831], [8.401, 7.792, 0.768], [4.893, 5.36, 3.982], [7.682, 9.85, 7.142], [0.289, 3.45, 4.734]], "Si": [[6.134, 5.107, 10.441], [5.13, 0.702, 9.998], [10.125, 0.726, 5.492], [9.834, 7.734, 3.957], [4.518, 2.613, 3.757], [6.109, 4.921, 3.021], [1.277, 8.722, 1.996], [3.38, 5.757, 10.427], [1.537, 4.116, 8.935], [10.344, 0.133, 10.432], [9.957, 2.256, 8.209], [8.896, 1.189, 2.512], [1.22, 7.034, 8.782], [1.382, 6.978, 5.759], [4.323, 8.285, 1.43], [7.84, 9.982, 4.004], [7.153, 3.164, 8.631], [1.626, 9.647, 4.744], [3.838, 7.653, 4.373], [1.574, 2.593, 4.256], [5.12, 0.637, 5.129], [3.778, 4.912, 5.096], [4.316, 3.337, 8.816], [6.637, 2.558, 1.359], [6.869, 7.277, 0.709], [9.507, 8.345, 10.25], [7.817, 0.193, 8.568], [8.58, 8.746, 6.317], [3.688, 8.536, 9.164], [1.713, 3.969, 1.484]], "Y": [[6.042, 6.356, 7.521], [9.473, 5.397, 6.923], [9.328, 4.275, 3.277]]}}, "structure_relaxed_by_dft": {"cubic_cell_side_angstrom": 10.475, "positions_angstrom": {"B": [[3.506, 10.196, 3.177], [2.846, 6.391, 2.204], [5.301, 3.278, 6.453], [1.497, 1.878, 10.096], [4.737, 8.83, 6.596], [2.915, 10.421, 0.586], [1.082, 1.435, 1.727], [0.364, 6.193, 2.049], [6.554, 10.111, 1.48]], "N": [[8.951, 9.871, 9.614], [4.164, 0.901, 3.599], [5.344, 2.321, 5.317], [6.669, 6.548, 9.663], [1.691, 3.24, 10.385], [4.58, 4.83, 9.65], [6.802, 3.506, 10.325], [0.385, 9.034, 0.554], [3.971, 7.241, 2.707], [3.841, 10.043, 10.001], [8.126, 2.584, 2.137], [8.285, 1.854, 8.59], [1.942, 5.7, 9.49], [0.039, 3.843, 8.212], [6.33, 5.807, 1.549], [2.834, 6.388, 5.078], [0.528, 8.986, 3.53], [6.058, 0.877, 0.989], [3.089, 3.457, 4.394], [1.974, 0.946, 0.633], [1.545, 2.52, 2.526], [1.565, 7.021, 2.04], [3.846, 7.417, 0.033], [10.244, 0.916, 1.533], [8.977, 0.762, 4.169], [10.356, 6.603, 5.085], [5.524, 3.309, 2.507], [5.639, 2.829, 7.827], [3.045, 5.102, 1.548], [3.001, 9.592, 1.824], [0.308, 4.849, 1.733], [1.266, 0.87, 4.889], [4.627, 8.184, 7.836], [8.348, 8.479, 4.546], [0.493, 1.269, 9.248], [4.774, 4.617, 6.427], [5.984, 8.767, 1.321], [3.199, 9.262, 4.222]], "O": [[7.433, 4.978, 3.935], [7.794, 10.225, 2.283], [4.313, 2.1, 9.868], [6.236, 0.162, 8.972], [2.823, 3.468, 8.098], [8.231, 7.307, 6.98], [1.636, 8.567, 5.999], [10.107, 7.236, 9.172], [9.928, 9.702, 6.185], [9.892, 1.784, 6.642], [6.37, 10.287, 4.495], [4.628, 10.202, 6.374], [2.071, 8.376, 8.788], [9.662, 6.773, 2.61], [5.053, 7.935, 5.486], [1.072, 6.383, 7.263], [7.658, 4.495, 7.815], [8.396, 7.784, 0.778], [4.885, 5.36, 3.973], [7.667, 9.846, 7.123], [0.284, 3.46, 4.742]], "Si": [[6.136, 5.104, 10.422], [5.117, 0.706, 9.988], [10.106, 0.731, 5.479], [9.822, 7.725, 3.953], [4.513, 2.617, 3.747], [6.105, 4.92, 3.019], [1.273, 8.698, 1.995], [3.373, 5.747, 10.422], [1.531, 4.114, 8.925], [10.343, 0.127, 10.413], [9.948, 2.246, 8.2], [8.887, 1.194, 2.498], [1.216, 7.02, 8.768], [1.377, 6.97, 5.757], [4.314, 8.276, 1.427], [7.829, 9.969, 3.986], [7.141, 3.148, 8.621], [1.63, 9.637, 4.755], [3.84, 7.648, 4.369], [1.572, 2.596, 4.262], [5.118, 0.64, 5.122], [3.782, 4.912, 5.095], [4.309, 3.344, 8.792], [6.629, 2.56, 1.353], [6.863, 7.269, 0.713], [9.49, 8.332, 10.23], [7.805, 0.187, 8.557], [8.561, 8.738, 6.3], [3.679, 8.525, 9.161], [1.714, 3.955, 1.476]], "Y": [[6.04, 6.355, 7.5], [9.451, 5.387, 6.921], [9.316, 4.278, 3.287]]}}, "notes_on_the_results": {"known_limit": "Over the 6 cells of amorphous Si₇₁B₂₁Y₈ oxynitride with 64% N, 6 of the 53 B atoms have only two neighbours. The learned potential's fast quench often leaves such atoms, so boron's coordination here, and the properties that depend on it, needn't be a real glass's."}, "run_times": ["melt and quench on the learned potential PET-MAD-S 1.6 (with VASP's single points, to correct its pressure), 6 runs (101 atoms): 7,053 to 9,040 s each on 4 vCPUs (AMD EPYC).", "r²SCAN+rVV10 relaxation in VASP, 6 runs (101 atoms): 235 to 444 s each on 16 vCPUs (AMD EPYC, Intel Xeon).", "r²SCAN response to a field in VASP, 4 runs (101 atoms): 1,202 to 1,887 s each on 16 vCPUs (AMD EPYC).", "r²SCAN+rVV10 force constants in VASP, 4 runs (101 atoms): 441 to 699 s each on 16 vCPUs (AMD EPYC, Intel Xeon).", "r²SCAN+rVV10 elastic constants in VASP, 6 runs (101 atoms): 547 to 1,086 s each on 16 vCPUs (AMD EPYC, Intel Xeon).", "HSE06 levels in VASP, 4 runs (101 atoms): 126 to 168 s each on 16 vCPUs (AMD EPYC).", "r²SCAN optical spectrum in VASP, 4 runs (101 atoms): 433 to 760 s each on 16 vCPUs (AMD EPYC, Intel Xeon)."]}